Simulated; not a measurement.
{"formula": "C30H24N4", "space_group": "P-1", "property": "electric field gradients and quadrupole couplings", "method": {"name": "r²SCAN+rVV10", "program": "dft", "known_error": "In our tests on 74 crystals, 83 quadrupole couplings of various elements lay typically 10% from the measured ones, and within 25% four times in five, though small ones can be far off."}, "notes": ["The gradients are for atoms at rest. Vzz is the tensor's principal value of largest size. A coupling is the size of eQVzz/h, for the isotope's tabulated quadrupole moment Q (Stone, IAEA, INDC(NDS)-0833, 2021). A site's number counts its element's sites in the structure's order.", "Our tests had no ²H, and no ¹⁴N in a molecule. Where water or a CH₃, NH₃ or NH₄ group turns, a measured coupling is an average, and can be far smaller."], "caution": "The crystal's structure or ground state is in some doubt; see the notes after the results.", "structure": {"cell": {"a": 5.182, "b": 10.574, "c": 11.271, "alpha": 65.96, "beta": 77.13, "gamma": 80.7}, "sites": [["C", "2i", 0.053, 0.2041, 0.2969], ["C", "2i", 0.052, 0.1156, 0.2302], ["C", "2i", 0.0903, 0.5343, 0.3653], ["C", "2i", 0.129, 0.9816, 0.7241], ["C", "2i", 0.1507, 0.4024, 0.5926], ["C", "2i", 0.1272, 0.8055, 0.5914], ["C", "2i", 0.2373, 0.4385, 0.4568], ["C", "2i", 0.2781, 0.3983, 0.8455], ["C", "2i", 0.322, 0.9938, 0.6097], ["C", "2i", 0.3209, 0.904, 0.542], ["C", "2i", 0.3702, 0.2977, 0.7913], ["C", "2i", 0.3753, 0.3923, 0.9531], ["C", "2i", 0.3484, 0.814, 0.0421], ["C", "2i", 0.4345, 0.7116, 0.9908], ["C", "2i", 0.4467, 0.8108, 0.1478], ["H", "2i", 0.1302, 0.0514, 0.7726], ["H", "2i", 0.1375, 0.4834, 0.8019], ["H", "2i", 0.2005, 0.2797, 0.2585], ["H", "2i", 0.1977, 0.1268, 0.1418], ["H", "2i", 0.1262, 0.7397, 0.5386], ["H", "2i", 0.1696, 0.5646, 0.2612], ["H", "2i", 0.2021, 0.8968, -0.0005], ["H", "2i", 0.3004, 0.4712, 0.9932], ["H", "2i", 0.4145, 0.232, 0.6412], ["H", "2i", 0.4274, 0.3932, 0.4225], ["H", "2i", 0.3572, 0.7144, 0.9079], ["H", "2i", 0.3758, 0.8892, 0.1892], ["N", "2i", 0.3031, 0.3004, 0.6789], ["N", "2i", 0.5012, 0.0879, 0.5663]], "relaxed_in": "r²SCAN+rVV10", "starting_structure": "a measured one from the Crystallography Open Database"}, "values": {"sites": {"C1": {"Vzz_1e21_V_per_m2": 3.3, "asymmetry": 0.18}, "C2": {"Vzz_1e21_V_per_m2": 3.44, "asymmetry": 0.2}, "C3": {"Vzz_1e21_V_per_m2": 2.41, "asymmetry": 0.16}, "C4": {"Vzz_1e21_V_per_m2": 2.81, "asymmetry": 0.37}, "C5": {"Vzz_1e21_V_per_m2": -2.58, "asymmetry": 0.16}, "C6": {"Vzz_1e21_V_per_m2": 2.89, "asymmetry": 0.36}, "C7": {"Vzz_1e21_V_per_m2": 2.25, "asymmetry": 0.28}, "C8": {"Vzz_1e21_V_per_m2": 1.84, "asymmetry": 0.32}, "C9": {"Vzz_1e21_V_per_m2": 2.71, "asymmetry": 0.66}, "C10": {"Vzz_1e21_V_per_m2": 2.68, "asymmetry": 0.64}, "C11": {"Vzz_1e21_V_per_m2": -2.89, "asymmetry": 0.61}, "C12": {"Vzz_1e21_V_per_m2": 3.08, "asymmetry": 0.13}, "C13": {"Vzz_1e21_V_per_m2": 2.97, "asymmetry": 0.21}, "C14": {"Vzz_1e21_V_per_m2": 2.0, "asymmetry": 0.22}, "C15": {"Vzz_1e21_V_per_m2": 1.81, "asymmetry": 0.44}, "H1": {"Vzz_1e21_V_per_m2": 2.83, "asymmetry": 0.07, "isotope": "2H", "quadrupole_coupling_size_MHz": 0.196, "highest_NQR_line_MHz": 0.15}, "H2": {"Vzz_1e21_V_per_m2": 2.94, "asymmetry": 0.08, "isotope": "2H", "quadrupole_coupling_size_MHz": 0.203, "highest_NQR_line_MHz": 0.157}, "H3": {"Vzz_1e21_V_per_m2": 2.86, "asymmetry": 0.05, "isotope": "2H", "quadrupole_coupling_size_MHz": 0.198, "highest_NQR_line_MHz": 0.151}, "H4": {"Vzz_1e21_V_per_m2": 2.8, "asymmetry": 0.05, "isotope": "2H", "quadrupole_coupling_size_MHz": 0.194, "highest_NQR_line_MHz": 0.148}, "H5": {"Vzz_1e21_V_per_m2": 2.81, "asymmetry": 0.06, "isotope": "2H", "quadrupole_coupling_size_MHz": 0.194, "highest_NQR_line_MHz": 0.148}, "H6": {"Vzz_1e21_V_per_m2": 2.87, "asymmetry": 0.06, "isotope": "2H", "quadrupole_coupling_size_MHz": 0.198, "highest_NQR_line_MHz": 0.152}, "H7": {"Vzz_1e21_V_per_m2": 2.92, "asymmetry": 0.06, "isotope": "2H", "quadrupole_coupling_size_MHz": 0.202, "highest_NQR_line_MHz": 0.154}, "H8": {"Vzz_1e21_V_per_m2": 2.86, "asymmetry": 0.06, "isotope": "2H", "quadrupole_coupling_size_MHz": 0.198, "highest_NQR_line_MHz": 0.151}, "H9": {"Vzz_1e21_V_per_m2": 3.02, "asymmetry": 0.23, "isotope": "2H", "quadrupole_coupling_size_MHz": 0.208, "highest_NQR_line_MHz": 0.168}, "H10": {"Vzz_1e21_V_per_m2": 2.88, "asymmetry": 0.08, "isotope": "2H", "quadrupole_coupling_size_MHz": 0.199, "highest_NQR_line_MHz": 0.153}, "H11": {"Vzz_1e21_V_per_m2": 2.92, "asymmetry": 0.08, "isotope": "2H", "quadrupole_coupling_size_MHz": 0.202, "highest_NQR_line_MHz": 0.155}, "H12": {"Vzz_1e21_V_per_m2": 2.87, "asymmetry": 0.1, "isotope": "2H", "quadrupole_coupling_size_MHz": 0.198, "highest_NQR_line_MHz": 0.154}, "N1": {"Vzz_1e21_V_per_m2": -8.87, "asymmetry": 0.35, "Vzz_axis": "at 85° to the line to its nearest atom, an H", "isotope": "14N", "quadrupole_coupling_size_MHz": 4.38, "highest_NQR_line_MHz": 3.67}, "N2": {"Vzz_1e21_V_per_m2": -9.21, "asymmetry": 0.35, "Vzz_axis": "at 59° to its shortest bond (to C)", "isotope": "14N", "quadrupole_coupling_size_MHz": 4.55, "highest_NQR_line_MHz": 3.81}}}, "ground_state": {"method": "r²SCAN+rVV10", "program": "dft", "energy_above_hull_meV_per_atom": 177, "magnetic_order": "none"}, "notes_on_the_results": {"notes": ["By Löwdin's projections, N1's p orbital along the axis of Vzz holds 1.65 electrons, and the two across it 1.23 each on average; N2's p orbital along the axis of Vzz holds 1.59 electrons, and the two across it 1.14 each on average. These counts move charge from anions to cations, so they compare only between sites with like neighbours, and to about 0.03 electron. In our tests such counts followed large changes of a gradient, but not always those of about 10%.", "The remaining notes are on the crystal's structure and ground state.", "Its volume ends 7% smaller than in the measured structure from which it began. The calculation leaves out thermal and zero-point expansion.", "In r²SCAN+rVV10, a gap as narrow as this crystal's is often half the real one, or less."]}, "run_times": {"this_property": ["r²SCAN+rVV10 single point with electric field gradients (58 atoms, 84 k-points): 24 s on 16 vCPUs (Intel Xeon).", "r²SCAN+rVV10 single point (58 atoms, 84 k-points): 73 s on 16 vCPUs (Intel Xeon).", "Together these used 26 vCPU-minutes."]}}